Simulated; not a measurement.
{"formula": "Sr3Ga4", "space_group": "Immm", "property": "surface energy and work function", "of": {"face": "(0 0 1)", "termination": "Sr, with Ga at 0.98 Å beneath it as cut"}, "method": {"name": "r²SCAN on a slab", "program": "dft", "known_error": "In our r²SCAN tests, work functions were 0.2 eV too low on average and up to 0.7 (37 faces of 16 crystals), and five elements' mean surface energies within 21% of measurement; compounds' are untested."}, "notes": ["The surface stress is rough: in our test on one face of a metal, it went from 0.8 to 1.9 N/m with the mesh and the thickness.", "The cut breaks 19.2 Sr–Sr (4.15 Å) and 9.6 Sr–Ga (3.59 Å) bonds per nm², for the two new faces together.", "The slab is bare and stoichiometric. A learned potential (PET-OMat) chose its cut and starting positions, from which r²SCAN relaxed it. A reconstruction may have been missed, and no other thickness was tried."], "values": {"surface_energy_J_per_m2": 0.4, "work_function_eV": 2.54, "tensile_surface_stress_averaged_over_directions_N_per_m": 1.0, "outer_atoms_move_out_from_slab_middle_A": {"Sr": 0.04}}, "structure": {"cell": {"a": 4.363, "b": 4.769, "c": 19.4}, "sites": [["Sr", "2a", 0, 0, 0], ["Sr", "4j", 0.5, 0, 0.1827], ["Ga", "4i", 0, 0, 0.4352], ["Ga", "4j", 0.5, 0, 0.3677]], "relaxed_in": "r²SCAN", "starting_structure": "a calculated one from the Alexandria database", "slab": {"atoms": 14, "thickness_A": 19.4, "surface_cell": {"a": 4.36, "b": 4.77, "gamma": 90.0}}}, "ground_state": {"method": "r²SCAN", "program": "dft", "energy_above_hull_meV_per_atom": 13, "magnetic_order": "none"}, "run_times": {"this_property": ["The learned potential PET-OMat, first guess at the structure, which DFT may not use (7 atoms): 10 s on 4 vCPUs (AMD EPYC).", "The learned potential PET-OMat, screening and relaxations of candidate slabs, 3 runs (at most 112 atoms): from 50 s (1 face) to 3.6 min (13 faces) on 16 vCPUs, summing to 5.3 min.", "r²SCAN relaxation in a fixed cell (14 atoms, 72 k-points, cell with vacuum, 4 steps): 34 s on 4 vCPUs (AMD EPYC).", "r²SCAN single point, 2 runs: 80 s (14 atoms, 156 k-points, cell with vacuum) and 82 s (7 atoms, 1,092 k-points) on 4 vCPUs (Intel Xeon).", "r²SCAN relaxation in a fixed cell, 4 runs (cell with vacuum): from 90 s (28 atoms, 27 k-points, 5 steps) to 2.8 min (56 atoms, 18 k-points, 7 steps) on 16 vCPUs, summing to 8.6 min.", "r²SCAN single point, 8 runs: from 46 s (7 atoms, 1,105 k-points) to 2.9 min (56 atoms, 39 k-points, cell with vacuum) on 16 vCPUs (Intel Xeon), summing to 12 min.", "Together these used 7.1 vCPU-hours.", "These runs were for 5 cuts of its faces together."]}}